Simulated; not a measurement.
{"formula": "C20H12N4NiS8", "space_group": "P-1", "property": "Bader charges", "method": {"name": "r²SCAN+rVV10, with Bader's analysis of the density", "program": "our DFT code", "known_error": "In our tests on over 100 crystals, our DFT code's and VASP's mean charges of an element differed by 0.01 e in the median, and by about 0.3 e at most, in perchlorates, where our DFT code's match a calculation with all the electrons."}, "notes": ["Sites are numbered by element in the order of the structure's list, and are given only where an element's atoms differ by 0.05 e or more.", "A Bader charge is not an oxidation state: in a salt it's usually smaller, and in an alloy it also counts how the atoms share the space.", "Our own script averages the atoms' charges, and gives any maximum of the density on a bond between two like atoms of a non-metal or metalloid to those atoms.", "Electrons between the atoms, as in an electride, count as an atom's unless the density has a maximum there.", "The remaining notes are on the crystal's structure and ground state.", "Without a U, r²SCAN+rVV10 can turn an insulating salt or complex with moments into a metal.", "r²SCAN+rVV10 can give a metal moments that are too large, or that the real one lacks, and can choose the wrong order."], "values": {"mean_charges_e": {"Ni": 0.6, "C": 0.11, "N": -1.22, "H": 0.05, "S": 0.17}, "charges_of_unlike_sites_e": {"C1": -0.32, "C2": 0.93, "C3": -0.06, "C4": -0.19, "C5": 0.04, "C6": -0.07, "C7": -0.19, "C8": 0.02, "C9": 0.93, "C10": 0.04, "H1": 0.09, "H2": 0.06, "H3": 0.04, "H4": 0.04, "H5": 0.04, "H6": 0.05, "S1": 0.37, "S2": -0.03, "S3": 0.36, "S4": -0.01}, "mean_basin_volumes_Å3": {"Ni": 13.3, "C": 9.4, "N": 21.5, "H": 6.4, "S": 23.7}}, "structure": {"cell": {"a": 5.805, "b": 7.655, "c": 13.15, "alpha": 104.99, "beta": 97.08, "gamma": 95.77}, "sites": [["Ni", "1a", 0, 0, 0], ["C", "2i", 0.0501, 0.5304, 0.0533], ["C", "2i", 0.1082, 0.1077, 0.3495], ["C", "2i", 0.1196, 0.0955, 0.2415], ["C", "2i", 0.1316, 0.5968, 0.2558], ["C", "2i", 0.149, 0.621, 0.3729], ["C", "2i", 0.3147, 0.1755, 0.2116], ["C", "2i", 0.3238, 0.6782, 0.2286], ["C", "2i", 0.3944, 0.7343, 0.4175], ["C", "2i", 0.5083, 0.2769, 0.2864], ["C", "2i", 0.5057, 0.7738, 0.3226], ["N", "2i", 0.1064, 0.12, 0.4391], ["N", "2i", 0.3302, 0.6375, 0.6545], ["H", "2i", 0.0098, 0.6924, 0.4061], ["H", "2i", 0.1314, 0.49, 0.3919], ["H", "2i", 0.3275, 0.2799, 0.684], ["H", "2i", 0.3773, 0.8612, 0.4752], ["H", "2i", 0.4578, 0.08, 0.6704], ["H", "2i", 0.5058, 0.6592, 0.458], ["S", "2i", 0.0908, 0.5161, 0.846], ["S", "2i", 0.1129, 0.0199, 0.854], ["S", "2i", 0.326, 0.657, 0.0954], ["S", "2i", 0.3277, 0.1552, 0.0795]], "relaxed_in": "r²SCAN+rVV10", "starting_structure": "a measured one from the Crystallography Open Database"}, "ground_state": {"method": "r²SCAN+rVV10", "program": "our DFT code", "energy_above_hull_meV_per_atom": 320, "magnetic_order": "antiferromagnetic"}, "notes_on_the_results": {"notes": ["The remaining notes are on the crystal's structure and ground state.", "Its volume ends 6% smaller than in the measured structure from which it began. The calculation leaves out thermal and zero-point expansion."]}, "run_times": {"this_property": ["Our DFT code, r²SCAN+rVV10 single point with Bader charges (90 atoms, 96 k-points, spin-polarised): 12 min on 16 vCPUs (Intel Xeon)."]}}